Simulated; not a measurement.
{"formula": "KPd2O3", "space_group": "R-3m", "property": "band gap under pressure", "method": {"name": "r²SCAN, from cells of slightly less and more volume with the shape and atoms relaxed, at 0 K", "program": "dft", "known_error": "In our tests of r²SCAN on nine mostly stiff crystals without moments, the gap's dE/d ln V was on average 1.0 eV from the measured one and its dE/dP 7 meV per GPa, though a soft crystal's error per GPa can be many times that."}, "caution": "The crystal's structure or ground state is in some doubt; see the notes after the results.", "structure": {"cell": {"a": 6.127, "c": 18.382}, "sites": [["K", "6c", 0, 0, 0.1706], ["Pd", "3a", 0, 0, 0], ["Pd", "9e", 0.5, 0, 0], ["O", "18h", 0.1668, 0.8332, 0.7213]], "relaxed_in": "r²SCAN", "starting_structure": "a measured one from the Crystallography Open Database"}, "values": {"gap_slope_with_pressure_meV_per_GPa": 16.5, "gap_slope_with_log_volume_eV": -1.12, "least_direct_gap_slope_with_log_volume_eV": -1.27, "hydrostatic_bulk_modulus_GPa": 67.8}, "ground_state": {"method": "r²SCAN", "program": "dft", "energy_above_hull_meV_per_atom": 0, "band_gap_eV": 0.64, "magnetic_order": "none"}, "notes_on_the_results": {"notes": ["With 2% less and more volume (steps of 0.02 in ln V), and the shape and atoms relaxed, the pressure changes by +1.43 and −1.28 GPa, which is a bulk modulus of 67.8 GPa. Each 1% of volume changes a by 0.24% and c by 0.52%.", "The r²SCAN gap changes by +23 meV when squeezed and by −22 meV when stretched, so dE/d ln V is −1.12 eV and dE/dP is 16.5 meV per GPa.", "The least direct gap changes by +26 meV when squeezed and by −25 meV when stretched, so its dE/d ln V is −1.27 eV and its dE/dP is 18.8 meV per GPa.", "The remaining notes are on the crystal's structure and ground state.", "In our tests on compounds of Rh, Ir, Pd, Pt or Au with oxygen or a halogen, so narrow a gap in r²SCAN was typically 45 to 65% narrower than HSE06's, which may itself be too wide."]}, "run_times": {"this_property": ["r²SCAN relaxation in a fixed cell, 5 runs (12 atoms, 200 k-points): from 6 s (2 steps) to 10 s (3 steps) on 16 vCPUs (AMD EPYC), summing to 38 s.", "r²SCAN single point with band energies, 3 runs (12 atoms): from 13 s (5×5×5 k-mesh, bands at 30 k-points) to 13 s (100 k-points, bands at 28 k-points) on 4 vCPUs (AMD EPYC), summing to 39 s.", "Together these used 13 vCPU-minutes."]}}